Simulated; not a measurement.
{"formula": "CsInAl2Br8", "space_group": "R-3", "property": "band gap", "method": {"name": "HSE06, without phonons or spin–orbit coupling, but for the values that name the coupling", "program": "dft"}, "notes": ["HSE06's band edges were sought on its k-mesh, at points where the ground state's bands lie at or near their edges, and where its own levels pointed to a narrower gap. So a place that symmetry doesn't fix is usually taken from those bands, and is only rough.", "Coordinates of k are in the reciprocal axes of the conventional cell."], "values": {"band_gap_eV": 4.4, "gap_type": "indirect", "valence_top_at": "near k = (0.14, 0.14, 0.25)", "conduction_bottom_at": "zone-boundary point k = (0, 0, 1.5)", "least_direct_gap_eV": 4.45, "least_direct_gap_at": "zone-boundary point k = (0, 0, 1.5)", "band_gap_with_spin_orbit_eV": 4.37}, "structure": {"cell": {"a": 7.019, "c": 29.383}, "sites": [["Cs", "3a", 0, 0, 0], ["In", "3b", 0, 0, 0.5], ["Al", "6c", 0, 0, 0.2563], ["Br", "6c", 0, 0, 0.3347], ["Br", "18f", -0.0009, 0.3878, 0.437]], "relaxed_in": "r²SCAN+rVV10", "starting_structure": "a calculated one from the Alexandria database"}, "ground_state": {"method": "r²SCAN+rVV10", "program": "dft", "energy_above_hull_meV_per_atom": 8, "band_gap_eV": 3.89, "magnetic_order": "none"}, "notes_on_the_results": {"notes": ["The gap with spin–orbit coupling is HSE06's, less the 0.03 eV that the coupling takes from the gap in r²SCAN on this structure."], "on_the_method": {"known_error": "In our tests on ten ionic halides to which it gave 4 to 6 eV, HSE06 was 1.1 to 2.6 eV narrower than the measured band gap."}}, "run_times": {"this_property": ["HSE06 single point with band energies (12 atoms, 16 k-points, bands at 4 k-points): 26 s on 16 vCPUs (Intel Xeon).", "r²SCAN single point, 2 runs (12 atoms): 7 s (25 k-points) and 12 s (81 k-points) on 4 vCPUs (Intel Xeon).", "r²SCAN single point with band energies (12 atoms, 25 k-points, bands at 52 k-points): 9 s on 16 vCPUs (Intel Xeon).", "r²SCAN single point with band energies (12 atoms, 25 k-points, bands at 18 k-points): 9 s on 4 vCPUs (AMD EPYC).", "r²SCAN+SOC single point with band energies (12 atoms, 25 k-points, with a search for the band edges over many further k-points): 11 s on 16 vCPUs (AMD EPYC).", "Together these used 14 vCPU-minutes.", "Of these, the runs added for a study of the band edges with spin–orbit coupling (methods run: r²SCAN, r²SCAN+SOC) used 7.2 vCPU-minutes.", "A calculation may also rest on runs that weren't added for it."]}}